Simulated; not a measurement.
{"formula": "Zr6C5O", "space_group": "C2/m", "property": "electric field gradients and quadrupole couplings", "method": {"name": "r²SCAN", "program": "dft", "known_error": "In our tests on 74 crystals, 83 quadrupole couplings of various elements lay typically 10% from the measured ones, and within 25% four times in five, though small ones can be far off."}, "caution": "Some of these results are doubtful; see the notes after them.", "values": {"sites": null}, "structure": {"cell": {"a": 5.75, "b": 9.955, "c": 5.75, "beta": 109.55}, "sites": [["Zr", "4i", 0.2447, 0, 0.7567], ["Zr", "8j", 0.2457, 0.1701, 0.2474], ["C", "2a", 0, 0, 0], ["C", "4g", 0, 0.3326, 0], ["C", "4h", 0, 0.1672, 0.5], ["O", "2d", 0, 0.5, 0.5]], "relaxed_in": "r²SCAN", "starting_structure": "a calculated one from the Alexandria database"}, "ground_state": {"method": "r²SCAN", "program": "dft", "energy_above_hull_meV_per_atom": 0, "magnetic_order": "none"}, "notes_on_the_results": {"notes": ["The gradients are for atoms at rest. Vzz is the tensor's principal value of largest size, in 10²¹ V/m², and η its asymmetry. C_Q is the size of eQVzz/h, for ¹⁷O, which has spin 5/2 and Q = −25.6 mb (Stone, IAEA, INDC(NDS)-0833, 2021). A site's number counts its element's sites in the structure's order. None is given as a value, since a gradient at O didn't settle.", "The gradient at O didn't settle, since its Vzz of about −0.02 changes by 0.06 on a coarser mesh of k-points.", "Vzz at other sites: Zr1 +9.05, Zr2 +8.92, C1 −0.86, C2 +0.46, C3 −0.17.", "At another element's site that isn't called unsure, a coarser mesh of k-points may change the gradient by up to a quarter, or by 0.04 × 10²¹ V/m² where it is small."]}, "run_times": {"this_property": ["r²SCAN single point with electric field gradients, 2 runs (12 atoms): 8 s (576 k-points) and 15 s (11×11×11 k-mesh) on 16 vCPUs (AMD EPYC)."]}}